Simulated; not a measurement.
{"material": "amorphous SiO₂/largely crystalline HfO₂ with an oxide layer of 75% Li and 25% Mo", "family": "dipole layers between amorphous silica and largely crystalline hafnia", "design": {"dopant": "Mo", "codopant": "Li", "share": 75}, "added_cations_1e14_per_cm2": {"Li": 5.44, "Mo": 1.81}, "method": "Learned potentials made this structure. NEP89 quenched the two films, and PET-MAD relaxed them, and then, with every mass set to 25 u, melted the middle of the stack at 5000 K, held it at 3200 K for 4.5 ps, cooled it to 1400 K in 9 ps and then to 100 K, and relaxed it. r²SCAN at 500 eV (PAW, Γ point, dipole correction) then relaxed it for up to 12 steps, towards 0.12 eV/Å. Atoms tagged 0 stayed where the potentials put them, and those tagged 2 moved as one body. The undoped stacks' and crystalline oxides' values were calculated beforehand in the DFT code, with the same PAW files. A threshold shift is the vacuum step of a blank, which is the same stack with a layer of HfO₂, less this stack's.", "check_against_measurements": "This method missed its check: for six elements, differences between mean shifts were 0.32 V off, where 0.25 was allowed and predicting no change gives 0.44. That supports a large change's direction, and not its size. The other quantities are unchecked. No measured shift was compared for Li. No measured shift was compared for Mo.", "limits": "There is no silicon channel, gate metal or fixed charge, and the layer was put at the interface by hand. The potentials have no explicit long-range electrostatics. PET-MAD's energies favour large dipoles more than r²SCAN's do, so it probably exaggerates differences between layers. The slab's free faces can set its gap. The melt's height is fixed by an assumed volume for each oxide, which the added thickness mostly repeats.", "note": "This is one small glass. Its step scatters from glass to glass by 0.6 to 1.2 V, depending on the layer, so only the mean of many is a prediction. A state's shares are as the DFT code divides it among the atoms, and another division would give other shares.", "zero_of_the_shifts": "The blank only adds HfO₂ to HfO₂, which should shift nothing, yet its vacuum step lies 0.26 ± 0.05 V from that of the stack with no layer, for an unknown cause. So the zero of these shifts is unsure by about that much, and those from the blank were mostly more negative than the measured ones.", "threshold_shift_of_all_cells_V": {"mean": -0.818, "standard_error": 0.082, "cells": 128, "mean_from_the_stack_with_no_layer": -0.553}, "r2SCAN": {"vacuum_step_hafnia_less_silica_eV": -0.601, "slab_gap_eV": 2.571, "highest_filled_state_shares": {"O": 0.94, "Si": 0.0, "Hf": 0.04, "Li": 0.01, "Mo": 0.0}, "lowest_empty_state_shares": {"O": 0.36, "Si": 0.0, "Hf": 0.04, "Li": 0.01, "Mo": 0.59}, "threshold_shift_V": -1.095, "largest_force_left_eV_per_angstrom": 0.114, "dopants": {"Li": {"effective_coordination_number": 3.6, "oxygen_bond_angstrom": 2.002, "share_of_its_oxygens_on_Si": 0.09, "share_of_its_oxygens_on_Hf": 0.86}, "Mo": {"effective_coordination_number": 3.6, "oxygen_bond_angstrom": 1.784, "share_of_its_oxygens_on_Si": 0.0, "share_of_its_oxygens_on_Hf": 0.62}}, "Si_O_Si_bridges": 47, "oxygens_on_one_Si": 2, "O_O_bonds": 0}, "structure_from_the_learned_potentials": {"cell_angstrom": [10.5, 10.5, 28.0], "elements": "O O O O O Si Si O O O O O O O Si O O Si O O O Si Si Si Si O O Si O O O Si O Si O O O O O O O Si O O O Si O Si O O Si Si O O Si O Si O O Si Si O O O Si O Si O O Si O Si O O O O Hf Hf O Hf Hf O O O O O O O O Hf O O Hf Hf O Hf O Hf Hf O O O Hf O Hf Hf O Hf O Hf O O O O Hf O Hf Hf O Hf O Hf O Hf O O O O O O O O O O O O O O O Hf Hf Hf O O Li O O O O O O Li Li Li O O O Li Li Mo Mo", "tags": "00010000110000011110000101110100111110010010011010111110110100111001111021121221221111122221212221111121122211212212122211121112221211222121211211111111111111111", "positions_angstrom": [[8.595, 2.858, 5.091], [7.49, 2.323, 7.402], [4.572, 2.184, 7.686], [4.882, 6.422, 11.65], [8.938, 7.068, 8.343], [7.246, 3.088, 5.992], [4.482, 1.883, 6.097], [7.182, 4.684, 6.275], [7.93, 3.228, 11.686], [4.941, 0.136, 9.228], [0.291, 10.341, 7.756], [3.583, 8.041, 5.639], [9.866, 8.601, 6.05], [5.073, 6.066, 6.204], [10.054, 2.414, 5.694], [10.235, 4.753, 11.502], [2.179, 6.064, 11.839], [4.938, 1.746, 9.176], [3.804, 2.301, 10.187], [5.875, 2.416, 5.413], [7.478, 7.368, 6.241], [3.532, 6.531, 6.243], [8.811, 2.454, 8.324], [5.549, 7.847, 11.096], [6.568, 6.095, 6.778], [8.98, 3.695, 9.324], [2.556, 10.108, 10.314], [3.879, 2.438, 11.798], [2.935, 6.519, 7.764], [3.477, 5.023, 9.798], [10.207, 0.818, 5.356], [3.209, 9.513, 6.227], [3.682, 3.997, 12.185], [10.077, 8.973, 11.63], [0.741, 9.976, 12.194], [2.82, 1.324, 12.35], [8.994, 1.141, 9.237], [2.65, 5.409, 5.43], [6.499, 6.269, 8.399], [6.337, 2.274, 9.832], [4.184, 0.282, 5.852], [2.167, 3.931, 5.971], [1.022, 5.822, 9.499], [8.343, 9.506, 7.868], [10.048, 2.59, 7.304], [7.69, 6.726, 9.386], [6.99, 10.48, 14.146], [9.527, 10.202, 8.766], [8.045, 5.676, 10.546], [0.786, 3.398, 5.267], [3.612, 5.411, 11.374], [2.333, 10.285, 11.926], [9.833, 9.353, 10.082], [4.38, 8.295, 10.06], [0.718, 6.019, 11.095], [2.064, 4.099, 7.605], [3.725, 9.569, 9.323], [3.187, 9.23, 12.789], [1.741, 9.798, 5.632], [8.816, 4.29, 10.81], [8.673, 8.107, 7.074], [3.147, 9.31, 7.829], [0.009, 7.394, 11.579], [6.003, 8.84, 12.322], [7.27, 9.849, 12.682], [3.262, 2.797, 5.566], [2.335, 5.307, 8.676], [6.957, 7.868, 10.262], [7.381, 0.589, 11.627], [6.819, 2.07, 11.376], [7.095, 8.491, 16.477], [0.245, 10.005, 6.166], [3.856, 2.728, 22.842], [5.941, 3.138, 18.879], [6.452, 3.029, 15.592], [1.414, 2.728, 22.903], [7.553, 10.373, 16.133], [2.563, 4.477, 22.477], [9.064, 7.977, 20.888], [2.988, 8.215, 14.506], [10.475, 6.226, 21.378], [9.104, 9.732, 22.838], [3.585, 4.19, 17.062], [7.215, 5.166, 14.052], [0.786, 4.467, 17.156], [1.172, 2.369, 15.642], [2.811, 9.635, 15.881], [9.104, 2.731, 22.841], [6.662, 2.729, 22.895], [2.562, 0.977, 22.476], [6.343, 0.979, 21.077], [3.599, 1.534, 17.936], [7.809, 4.478, 22.47], [5.06, 2.621, 17.18], [1.414, 9.725, 22.901], [10.477, 2.729, 21.372], [9.066, 0.985, 20.885], [9.365, 0.594, 18.819], [4.125, 10.09, 17.593], [5.351, 9.68, 19.207], [2.516, 9.625, 18.658], [0.307, 0.649, 17.279], [2.563, 7.976, 22.478], [6.306, 5.195, 16.951], [9.862, 5.931, 17.54], [5.225, 6.229, 21.368], [6.339, 4.479, 21.078], [7.81, 7.978, 22.47], [1.097, 7.992, 14.677], [4.383, 6.183, 17.154], [3.816, 0.979, 20.891], [5.638, 0.684, 16.572], [6.663, 6.23, 22.894], [3.856, 9.731, 22.848], [6.56, 8.19, 18.425], [3.814, 7.983, 20.891], [7.082, 4.851, 18.894], [7.812, 0.979, 22.468], [1.091, 0.978, 21.087], [10.478, 9.726, 21.371], [8.151, 6.687, 18.557], [10.126, 2.715, 17.016], [1.808, 4.836, 14.514], [5.225, 2.729, 21.369], [5.439, 2.133, 12.313], [9.338, 9.614, 15.478], [10.278, 2.478, 19.102], [1.089, 4.48, 21.091], [1.416, 6.226, 22.909], [3.859, 6.229, 22.845], [8.636, 4.24, 17.673], [6.664, 9.73, 22.896], [0.297, 6.302, 19.343], [0.022, 9.548, 19.377], [9.06, 4.485, 20.886], [3.812, 4.483, 20.888], [9.104, 6.228, 22.85], [8.418, 1.457, 17.182], [1.091, 7.973, 21.089], [0.639, 9.47, 16.191], [5.225, 9.73, 21.372], [1.675, 7.912, 19.031], [7.982, 9.67, 18.513], [6.341, 7.98, 21.079], [1.87, 4.86, 18.951], [4.802, 8.126, 17.322], [0.395, 7.876, 17.363], [2.815, 6.471, 18.361], [9.087, 6.116, 15.709], [5.614, 6.276, 19.16], [3.774, 2.759, 14.949], [2.443, 0.946, 19.413], [0.294, 6.212, 14.573], [8.432, 7.821, 15.325], [8.717, 9.078, 12.527], [9.1, 3.431, 15.259], [3.845, 6.625, 15.305], [9.214, 8.232, 19.099], [5.6, 1.75, 14.329], [2.397, 3.652, 15.605], [7.644, 4.444, 15.513]]}, "structure_after_r2SCAN": {"cell_angstrom": [10.5, 10.5, 28.0], "elements": "O O O O O Si Si O O O O O O O Si O O Si O O O Si Si Si Si O O Si O O O Si O Si O O O O O O O Si O O O Si O Si O O Si Si O O Si O Si O O Si Si O O O Si O Si O O Si O Si O O O O Hf Hf O Hf Hf O O O O O O O O Hf O O Hf Hf O Hf O Hf Hf O O O Hf O Hf Hf O Hf O Hf O O O O Hf O Hf Hf O Hf O Hf O Hf O O O O O O O O O O O O O O O Hf Hf Hf O O Li O O O O O O Li Li Li O O O Li Li Mo Mo", "tags": "00010000110000011110000101110100111110010010011010111110110100111001111021121221221111122221212221111121122211212212122211121112221211222121211211111111111111111", "positions_angstrom": [[8.595, 2.858, 5.091], [7.49, 2.323, 7.402], [4.572, 2.184, 7.686], [4.889, 6.385, 11.618], [8.938, 7.068, 8.343], [7.246, 3.088, 5.992], [4.482, 1.883, 6.097], [7.182, 4.684, 6.275], [7.954, 3.173, 11.649], [4.953, 0.117, 9.222], [0.291, 10.341, 7.756], [3.583, 8.041, 5.639], [9.866, 8.601, 6.05], [5.073, 6.066, 6.204], [10.054, 2.414, 5.694], [10.238, 4.735, 11.494], [2.198, 6.014, 11.839], [4.936, 1.728, 9.174], [3.8, 2.262, 10.187], [5.875, 2.416, 5.413], [7.478, 7.368, 6.241], [3.532, 6.531, 6.243], [8.811, 2.454, 8.324], [5.543, 7.814, 11.06], [6.568, 6.095, 6.778], [8.98, 3.708, 9.303], [2.55, 10.075, 10.287], [3.901, 2.372, 11.803], [2.935, 6.519, 7.764], [3.477, 4.993, 9.784], [10.207, 0.818, 5.356], [3.209, 9.513, 6.227], [3.722, 3.945, 12.165], [10.092, 8.943, 11.602], [0.74, 9.955, 12.181], [2.85, 1.239, 12.338], [9.0, 1.143, 9.235], [2.65, 5.409, 5.43], [6.499, 6.269, 8.399], [6.338, 2.268, 9.808], [4.184, 0.282, 5.852], [2.167, 3.931, 5.971], [1.027, 5.808, 9.498], [8.343, 9.506, 7.868], [10.048, 2.59, 7.304], [7.697, 6.711, 9.384], [6.996, 10.419, 14.055], [9.527, 10.202, 8.766], [8.044, 5.658, 10.545], [0.786, 3.398, 5.267], [3.631, 5.355, 11.362], [2.34, 10.22, 11.9], [9.858, 9.334, 10.057], [4.386, 8.256, 10.013], [0.734, 5.991, 11.093], [2.064, 4.099, 7.605], [3.734, 9.552, 9.315], [3.165, 9.094, 12.695], [1.741, 9.798, 5.632], [8.818, 4.271, 10.803], [8.673, 8.107, 7.074], [3.147, 9.31, 7.829], [0.041, 7.375, 11.536], [5.99, 8.814, 12.273], [7.279, 9.798, 12.599], [3.262, 2.797, 5.566], [2.335, 5.307, 8.676], [6.961, 7.858, 10.242], [7.403, 0.535, 11.542], [6.836, 2.023, 11.341], [6.979, 8.205, 16.274], [0.245, 10.005, 6.166], [3.721, 2.443, 22.659], [5.851, 2.858, 18.689], [6.382, 2.76, 15.456], [1.279, 2.442, 22.719], [7.491, 10.093, 16.041], [2.428, 4.191, 22.294], [8.928, 7.691, 20.705], [2.876, 7.943, 14.324], [10.34, 5.941, 21.195], [8.969, 9.446, 22.655], [3.493, 3.898, 16.872], [7.122, 4.874, 13.879], [0.693, 4.203, 16.957], [1.115, 2.066, 15.486], [2.722, 9.339, 15.707], [8.968, 2.446, 22.658], [6.527, 2.443, 22.712], [2.427, 0.691, 22.293], [6.208, 0.694, 20.894], [3.514, 1.248, 17.765], [7.674, 4.193, 22.286], [4.964, 2.335, 17.004], [1.279, 9.44, 22.718], [10.342, 2.443, 21.189], [8.931, 0.7, 20.701], [9.273, 0.326, 18.645], [4.025, 9.8, 17.402], [5.246, 9.39, 19.016], [2.392, 9.33, 18.43], [0.216, 0.38, 17.114], [2.428, 7.69, 22.295], [6.223, 4.943, 16.772], [9.757, 5.656, 17.37], [5.09, 5.944, 21.185], [6.204, 4.194, 20.895], [7.675, 7.692, 22.287], [0.993, 7.738, 14.489], [4.274, 5.901, 16.98], [3.68, 0.694, 20.707], [5.538, 0.4, 16.384], [6.528, 5.944, 22.71], [3.721, 9.446, 22.664], [6.447, 7.899, 18.232], [3.679, 7.697, 20.708], [6.982, 4.574, 18.721], [7.677, 0.694, 22.284], [0.956, 0.692, 20.903], [10.343, 9.441, 21.188], [8.051, 6.411, 18.382], [10.05, 2.444, 16.843], [1.693, 4.521, 14.311], [5.09, 2.443, 21.186], [5.463, 2.048, 12.279], [9.255, 9.321, 15.355], [10.195, 2.205, 18.93], [0.954, 4.194, 20.908], [1.281, 5.941, 22.726], [3.724, 5.944, 22.662], [8.544, 3.962, 17.508], [6.529, 9.444, 22.713], [0.204, 6.008, 19.164], [-0.093, 9.258, 19.183], [8.926, 4.199, 20.702], [3.677, 4.197, 20.705], [8.969, 5.942, 22.666], [8.34, 1.209, 17.028], [0.956, 7.688, 20.906], [0.559, 9.189, 16.056], [5.09, 9.444, 21.189], [1.58, 7.617, 18.876], [7.874, 9.408, 18.271], [6.206, 7.694, 20.896], [1.743, 4.576, 18.738], [4.712, 7.84, 17.123], [0.317, 7.572, 17.184], [2.717, 6.18, 18.188], [8.997, 5.848, 15.54], [5.501, 5.991, 18.974], [3.707, 2.48, 14.754], [2.302, 0.662, 19.193], [0.219, 5.919, 14.454], [8.335, 7.544, 15.166], [8.711, 9.013, 12.457], [9.022, 3.166, 15.083], [3.692, 6.35, 15.146], [9.096, 7.961, 18.906], [5.591, 1.394, 14.271], [2.319, 3.362, 15.41], [7.56, 4.173, 15.346]]}, "run_times": ["melt and quench of 2 cells with the learned potential PET-MAD, 64 runs (161 atoms): 2,026 to 5,312 s each on 4 vCPUs (AMD EPYC, Intel Xeon).", "r²SCAN relaxation, 128 runs (161 atoms): 101 to 1,311 s each on 16 vCPUs (AMD EPYC, Intel Xeon).", "HSE06 single point, 4 runs (161 atoms): 416 to 1,036 s each on 16 vCPUs (AMD EPYC, Intel Xeon)."]}